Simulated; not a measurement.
{"formula": "C6H16Cl4N2Pb", "space_group": "P2_1/c", "property": "effective masses", "method": {"name": "r²SCAN+rVV10 without spin–orbit coupling or phonons, as the bare bands' conductivity masses, averaged over each edge's carriers at 300 K", "program": "The DFT code and BoltzTraP2 26.3.1", "known_error": "Without spin–orbit coupling, masses in compounds of Tl, Pb, Bi, Po or At can be far off, and in our tests on two lead chalcogenides were about four times the measured ones or more."}, "notes": ["The layers lie in the bc plane.", "A carrier's mass is the harmonic mean over directions.", "The distance to the next band is the least at one k-point, among the states within 0.1 eV of the edge.", "Spin–orbit coupling on its heavy atoms can change the masses markedly.", "Values are capped at 50 mₑ. A heavier mass is only rough, and the interpolation's noise can make it far too light.", "Coordinates of k are in the reciprocal axes of the conventional cell.", "The remaining notes are on the crystal's structure and ground state.", "Another structure of this formula may hold other molecules, as an isomer does, and then isn't a form of the same compound.", "Without spin–orbit coupling, the gap in r²SCAN+rVV10 of a halide of Tl or Pb is typically about 10% too narrow.", "With spin–orbit coupling a gap in r²SCAN+rVV10 is usually too narrow, so it needn't be nearer the real one than the gap without."], "caution": "Some of these results are doubtful; see the notes after them.", "values": {"electron_mass_mₑ": 0.61, "electron_masses_by_direction_mₑ": {"along b": 0.39, "along c": 0.43, "normal to the bc plane": "over 50"}, "electron_mass_within_layers_mₑ": 0.41, "electron_density_of_states_mass_mₑ": 1.2, "effective_density_of_conduction_states_at_300_K_per_cm3": 3.4e+19, "conduction_bottom_at": "zone-boundary point k = (0.5, 0, 0)", "distance_to_the_next_conduction_band_eV": 0.32, "hole_mass_mₑ": 0.68, "hole_masses_by_direction_mₑ": {"along c": 0.44, "along b": 0.47, "normal to the bc plane": "over 50"}, "hole_mass_within_layers_mₑ": 0.46, "hole_density_of_states_mass_mₑ": 1.3, "effective_density_of_valence_states_at_300_K_per_cm3": 3.6e+19, "valence_top_at": "zone-boundary point k = (0.5, 0, 0)", "distance_to_the_next_valence_band_eV": 0.89}, "structure": {"cell": {"a": 12.138, "b": 7.413, "c": 8.038, "beta": 110.24}, "sites": [["N", "4e", 0.2145, 0.0073, 0.5352], ["H", "4e", 0.1414, 0.5495, 0.0513], ["H", "4e", 0.2041, 0.4837, 0.9023], ["H", "4e", 0.2211, 0.1391, 0.5822], ["H", "4e", 0.3131, 0.7362, 0.0892], ["H", "4e", 0.3466, 0.0551, 0.8792], ["H", "4e", 0.4227, 0.6613, 0.4092], ["H", "4e", 0.4307, 0.1425, 0.6457], ["H", "4e", 0.489, 0.0707, 0.3239], ["Pb", "2a", 0, 0, 0], ["C", "4e", 0.3203, 0.5966, 0.1312], ["C", "4e", 0.3831, 0.5507, 0.3209], ["C", "4e", 0.4347, 0.001, 0.6816], ["Cl", "4e", 0.0467, 0.6824, 0.2158], ["Cl", "4e", 0.2444, 0.0859, 0.1642]], "relaxed_in": "r²SCAN+rVV10", "starting_structure": "a measured one from the Crystallography Open Database"}, "ground_state": {"method": "r²SCAN+rVV10", "program": "dft", "energy_above_hull_meV_per_atom": 142, "magnetic_order": "none"}, "notes_on_the_results": {"notes": ["Electrons, whose edge lies at the zone-boundary point k = (0.5, 0, 0): 0.39 mₑ along b, 0.43 along c and 1200 normal to the bc plane, with a harmonic mean of 0.61. Within the layers the mass runs from 0.39 mₑ along b to 0.43 along c, with a harmonic mean of 0.41. Their density-of-states mass, with all bands and valleys, is 1.24 mₑ. At the edge's own wavevector, the next band lies 0.36 eV higher. Among the states within 0.1 eV of the edge, that vertical distance falls to about 0.32 eV.", "Holes, whose edge lies at the zone-boundary point k = (0.5, 0, 0): 0.44 mₑ along c, 0.47 along b and 190 normal to the bc plane, with a harmonic mean of 0.68. Within the layers the mass runs from 0.44 mₑ along c to 0.47 along b, with a harmonic mean of 0.46. Their density-of-states mass, with all bands and valleys, is 1.27 mₑ. At the edge's own wavevector, the next band lies 1.01 eV lower. Among the states within 0.1 eV of the edge, that vertical distance falls to about 0.89 eV.", "With spin–orbit coupling the conduction bottom is at Γ, so the electrons' masses may differ from these.", "The remaining notes are on the crystal's structure and ground state.", "Another structure of this formula, in space group P2_12_12_1, lies 61 meV per atom below the crystal."]}, "run_times": {"this_property": ["r²SCAN+rVV10 single point with band energies, 6 runs (58 atoms, 12 k-points): from 13 s (bands at 28 k-points) to 79 s (bands at 320 k-points) on 16 vCPUs (AMD EPYC), summing to 4.6 min.", "BoltzTraP2, band interpolation and Boltzmann transport (58 atoms, 3 bands, 703 irreducible k-points): 8 s on 4 vCPUs (Intel Xeon).", "Together these used 74 vCPU-minutes."]}}